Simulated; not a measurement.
{"material": "amorphous Ti₉₀Ge₁₀ oxide", "family": "optical oxide films and glasses", "design": {"base": "Ti", "second": "Ge", "second_percent": 10, "third": null, "third_percent": 0, "fourth": null, "fourth_percent": 0}, "nominal_atomic_percent": {"Ge": 3.33, "O": 66.67, "Ti": 30.0}, "method": "One cell of this glass, which learned potentials quenched from the melt and DFT then relaxed. One cell's values scatter about the glass's. Springs kept the hot anions from pairing. So fast a quench leaves more disorder than a real glass has, and the composition may really crystallise or unmix. VASP then calculated the cells in r²SCAN+rVV10 at one k-point, without spin. A learned potential proposes how the ions follow a strain or a field, and directions in which it slides are pinned. That can leave one cell's modulus a fifth too high. The moduli are Voigt's averages, an upper bound. Neighbours are counted within 1.32 times the cation's usual distance to its three nearest anions, and their means are over the cations. The mean bond length averages each kind of bond's median. The formation energy is from the elements' crystals and molecules, with no correction. The electrons' responses are plain r²SCAN's. The spectrum is of independent electrons on a finer mesh, with the empty bands raised by HSE06's shift. Tauc's line is fitted where α is 30,000 to 200,000 per cm, and no gap is given where it ends well below the cells' lowest transitions. The index is at 633 nm, from ε∞ in a finite field, with that spectrum's dispersion.", "check_against_measurements": {"summary": "Against measurements on dense films and bulk glasses of oxides and oxynitrides, this method's mean error, and its root-mean-square error in a change, were: density 1% low and 5% (45 cases); Young's modulus 18% low and 21% (29 cases); index 1% high and 3% (34 cases); dielectric constant κ 3% low and 37% (76 cases); Tauc gap 13% low and 23% (31 cases, and 1 with no value). Over amorphous materials of all sorts, they were 1% high and 2% for 50 bond lengths, and 1% high and 13% for 53 coordination numbers. No formation energy or thermal conductivity was compared.", "properties": {"density": {"bar": "met", "least_change_taken_as_resolved": "12%"}, "Young's modulus": {"bar": "missed, with an error in a change of 21% (23% among films), against a bar of 11% and 64% for predicting no change", "least_change_taken_as_resolved": "26%"}, "refractive index": {"bar": "missed, with an error in a change of 4.1% among films, against a bar of 3.5% and 19% for predicting no change", "least_change_taken_as_resolved": "7%"}, "dielectric constant κ": {"bar": "missed, with an error in a change of 37% (45% among films), against a bar of 15% and 90% for predicting no change", "least_change_taken_as_resolved": "57%"}, "Tauc gap": {"bar": "missed, with an error in a change of 23%, against a bar of 9% and 39% for predicting no change", "least_change_taken_as_resolved": "26%"}, "mean bond length": {"bar": "missed, with an error in a change of 2.7% among films, against a bar of 2% and 22% for predicting no change", "least_change_taken_as_resolved": "4%"}, "mean coordination number": {"bar": "missed, with an error in a change of 13% (15% among films), against a bar of 10% and 69% for predicting no change", "least_change_taken_as_resolved": "17%"}}}, "atoms_in_the_cell": {"Ge": 4, "O": 68, "Ti": 30}, "density_g_per_cm3": 4.099, "youngs_modulus_gpa": 117.18, "mean_coordination": 5.676, "mean_bond_length_angstrom": 1.934, "formation_energy_ev_per_atom": -3.084, "bulk_modulus_gpa": 98.688, "shear_modulus_gpa": 44.997, "failures": [], "structure_from_the_learned_potential": {"cubic_cell_side_angstrom": 10.462, "positions_angstrom": {"Ge": [[7.503, 9.826, 5.884], [3.257, 9.391, 8.78], [0.671, 5.732, 6.859], [1.338, 10.031, 4.198]], "O": [[6.282, 5.078, 8.179], [6.912, 3.488, 6.07], [2.613, 9.851, 0.04], [9.994, 9.474, 1.292], [1.628, 5.748, 8.45], [9.544, 9.098, 9.313], [3.079, 5.86, 0.88], [3.339, 2.909, 3.66], [4.559, 1.254, 5.573], [6.213, 2.77, 3.666], [8.852, 1.074, 0.727], [6.545, 0.312, 0.018], [0.799, 3.065, 9.761], [4.912, 4.955, 4.582], [0.8, 7.583, 3.015], [1.476, 8.907, 5.571], [6.822, 9.077, 4.497], [3.692, 9.335, 6.985], [4.903, 4.377, 2.004], [4.976, 0.047, 3.119], [0.883, 3.972, 7.162], [1.363, 3.737, 4.735], [4.044, 7.845, 9.255], [10.119, 9.957, 3.679], [8.816, 1.138, 8.428], [8.964, 9.004, 6.336], [3.791, 5.086, 9.216], [6.318, 9.59, 7.168], [8.055, 4.354, 3.641], [10.126, 7.175, 7.471], [1.286, 7.44, 0.321], [5.845, 3.303, 10.343], [9.742, 5.484, 5.772], [2.495, 3.365, 1.3], [8.134, 1.079, 3.39], [8.594, 5.965, 9.808], [4.747, 6.791, 6.946], [4.737, 8.569, 1.575], [7.449, 7.259, 7.622], [1.1, 1.463, 1.868], [2.14, 6.27, 5.909], [3.404, 2.725, 9.521], [6.092, 1.824, 8.1], [8.882, 3.549, 0.563], [6.99, 6.027, 5.508], [1.44, 1.296, 4.533], [7.293, 4.989, 1.439], [3.783, 4.228, 6.648], [1.569, 8.85, 8.458], [0.593, 0.707, 9.893], [0.347, 0.512, 6.826], [7.261, 8.18, 9.949], [9.048, 6.585, 1.787], [5.993, 6.109, 10.315], [4.255, 0.374, 8.793], [2.727, 5.723, 3.403], [6.245, 6.791, 2.774], [9.327, 2.537, 5.947], [0.55, 4.767, 2.19], [8.855, 7.529, 4.267], [2.425, 9.706, 2.898], [4.24, 8.048, 4.463], [7.301, 1.085, 5.83], [7.646, 8.798, 1.864], [2.319, 2.125, 7.211], [4.113, 1.271, 0.941], [9.848, 2.764, 3.097], [8.37, 3.52, 8.688]], "Ti": [[3.743, 10.02, 1.693], [0.693, 9.315, 10.345], [5.809, 4.879, 6.314], [8.03, 9.751, 0.308], [4.754, 1.741, 3.869], [9.113, 4.525, 2.099], [6.142, 4.815, 3.153], [2.643, 3.83, 8.046], [9.641, 0.954, 2.432], [8.102, 2.592, 4.454], [3.013, 4.65, 4.813], [3.991, 4.178, 0.435], [5.177, 0.536, 7.105], [7.927, 2.298, 7.348], [8.77, 7.427, 8.848], [1.616, 6.269, 2.085], [5.793, 6.835, 8.544], [2.647, 6.605, 9.705], [5.597, 8.542, 3.306], [1.966, 1.899, 0.092], [0.283, 9.301, 7.036], [9.559, 8.13, 2.787], [1.491, 2.985, 2.917], [0.901, 2.288, 6.122], [5.325, 1.543, 9.969], [8.552, 6.84, 5.898], [7.219, 6.934, 1.126], [3.448, 7.765, 6.003], [7.297, 4.498, 9.964], [9.584, 2.175, 9.777]]}}, "structure_relaxed_by_dft": {"cubic_cell_side_angstrom": 10.447, "positions_angstrom": {"Ge": [[7.498, 9.824, 5.861], [3.222, 9.377, 8.762], [0.66, 5.724, 6.88], [1.334, 10.022, 4.165]], "O": [[6.281, 5.089, 8.196], [6.894, 3.496, 6.087], [2.607, 9.85, 0.038], [9.988, 9.491, 1.309], [1.57, 5.706, 8.497], [9.461, 9.091, 9.364], [3.06, 5.859, 0.911], [3.35, 2.926, 3.658], [4.565, 1.27, 5.551], [6.221, 2.788, 3.667], [8.833, 1.072, 0.665], [6.5, 0.307, 0.009], [0.877, 3.034, 9.672], [4.901, 4.933, 4.6], [0.779, 7.594, 3.015], [1.471, 8.891, 5.536], [6.833, 9.063, 4.471], [3.673, 9.32, 6.967], [4.91, 4.398, 2.023], [4.975, 0.045, 3.111], [0.863, 3.948, 7.155], [1.361, 3.731, 4.729], [4.005, 7.827, 9.241], [10.086, 9.96, 3.678], [8.832, 1.147, 8.382], [8.944, 8.99, 6.344], [3.768, 5.077, 9.222], [6.3, 9.585, 7.141], [8.077, 4.369, 3.648], [10.113, 7.188, 7.476], [1.291, 7.471, 0.323], [5.849, 3.296, 10.333], [9.715, 5.474, 5.783], [2.503, 3.359, 1.299], [8.098, 1.088, 3.311], [8.531, 5.989, 9.798], [4.76, 6.781, 6.957], [4.751, 8.536, 1.566], [7.421, 7.245, 7.587], [1.099, 1.457, 1.845], [2.144, 6.272, 5.959], [3.439, 2.708, 9.522], [6.079, 1.804, 8.082], [8.943, 3.57, 0.534], [6.944, 6.004, 5.471], [1.469, 1.306, 4.501], [7.299, 4.958, 1.443], [3.756, 4.225, 6.674], [1.525, 8.863, 8.431], [0.618, 0.697, 9.867], [0.359, 0.519, 6.773], [7.167, 8.156, 9.898], [9.039, 6.565, 1.778], [5.939, 6.074, 10.348], [4.241, 0.365, 8.78], [2.72, 5.735, 3.467], [6.263, 6.772, 2.782], [9.322, 2.542, 5.906], [0.585, 4.761, 2.23], [8.838, 7.518, 4.263], [2.424, 9.669, 2.868], [4.249, 8.016, 4.457], [7.312, 1.1, 5.78], [7.64, 8.773, 1.828], [2.328, 2.106, 7.214], [4.082, 1.269, 0.942], [9.84, 2.745, 3.085], [8.356, 3.519, 8.66]], "Ti": [[3.753, 9.994, 1.684], [0.68, 9.29, 10.344], [5.768, 4.872, 6.346], [7.987, 9.738, 0.267], [4.764, 1.75, 3.844], [9.131, 4.522, 2.089], [6.168, 4.822, 3.186], [2.59, 3.791, 8.094], [9.622, 0.942, 2.382], [8.118, 2.583, 4.409], [3.027, 4.613, 4.859], [4.004, 4.187, 0.471], [5.14, 0.524, 7.087], [7.912, 2.32, 7.309], [8.736, 7.431, 8.811], [1.648, 6.271, 2.148], [5.796, 6.847, 8.589], [2.628, 6.575, 9.709], [5.59, 8.517, 3.301], [2.013, 1.843, 0.114], [0.295, 9.283, 6.971], [9.523, 8.127, 2.774], [1.497, 2.975, 2.924], [0.906, 2.286, 6.104], [5.299, 1.555, 9.926], [8.505, 6.809, 5.871], [7.202, 6.913, 1.114], [3.464, 7.73, 6.012], [7.296, 4.47, 9.956], [9.614, 2.172, 9.72]]}}, "run_times": ["melt and quench on the learned potential PET-MAD-S 1.6 (with VASP's single points, to correct its pressure), 6 runs (99 to 102 atoms): 7,593 to 8,027 s each on 4 vCPUs (AMD EPYC).", "r²SCAN+rVV10 relaxation in VASP, 6 runs (99 to 102 atoms): 812 to 11,919 s each on 16 vCPUs (AMD EPYC, Intel Xeon).", "r²SCAN response to a field in VASP, 4 runs (99 to 102 atoms): 1,105 to 1,936 s each on 16 vCPUs (AMD EPYC, Intel Xeon).", "r²SCAN+rVV10 force constants in VASP, 4 runs (99 to 102 atoms): 1,087 to 3,791 s each on 16 vCPUs (AMD EPYC, Intel Xeon).", "r²SCAN+rVV10 elastic constants in VASP, 6 runs (99 to 102 atoms): 2,260 to 7,213 s each on 16 vCPUs (AMD EPYC).", "HSE06 levels in VASP, 4 runs (99 to 102 atoms): 214 to 379 s each on 16 vCPUs (AMD EPYC).", "r²SCAN optical spectrum in VASP, 4 runs (99 to 102 atoms): 500 to 949 s each on 16 vCPUs (AMD EPYC)."]}